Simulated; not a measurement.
{"material": "amorphous SiO₂/largely crystalline HfO₂ with an oxide layer of 50% Dy and 50% W", "family": "dipole layers between amorphous silica and largely crystalline hafnia", "design": {"dopant": "Dy", "codopant": "W", "share": 50}, "added_cations_1e14_per_cm2": {"Dy": 3.63, "W": 3.63}, "method": "Learned potentials made this structure. NEP89 quenched the two films, and PET-MAD relaxed them, and then, with every mass set to 25 u, melted the middle of the stack at 5000 K, held it at 3200 K for 4.5 ps, cooled it to 1400 K in 9 ps and then to 100 K, and relaxed it. r²SCAN in our DFT code at 500 eV (PAW, Γ point, dipole correction) then relaxed it for up to 12 steps, towards 0.12 eV/Å. Atoms tagged 0 stayed where the potentials put them, and those tagged 2 moved as one body. The undoped stacks' and crystalline oxides' values were calculated beforehand in our DFT code, with the same PAW files. A threshold shift is the vacuum step of a blank, which is the same stack with a layer of HfO₂, less this stack's. The learned potential is poor for open 4f shells, so it melted Y in place of Dy, and only the DFT relaxation tells the two apart. There Dy is trivalent, with its 4f electrons held in the core, so their levels are left out of the gap.", "check_against_measurements": "This method missed its check: for six elements, differences between mean shifts were 0.32 V off, where 0.25 was allowed and predicting no change gives 0.44. That supports a large change's direction, and not its size. The other quantities are unchecked. Measured with Dy alone, in other stacks: about −0.25 V from a 1 nm cap, of which an unknown share reached the interface (Van Elshocht et al., Journal of Vacuum Science and Technology B 27, 209, 2009). No measured shift was compared for W.", "limits": "There is no silicon channel, gate metal or fixed charge, and the layer was put at the interface by hand. The potentials have no explicit long-range electrostatics. PET-MAD's energies favour large dipoles more than r²SCAN's do, so it probably exaggerates differences between layers. The slab's free faces can set its gap. The melt's height is fixed by an assumed volume for each oxide, which the added thickness mostly repeats.", "note": "This is one small glass. Its step scatters from glass to glass by 0.6 to 1.2 V, depending on the layer, so only the mean of many is a prediction. A state's shares are as our DFT code divides it among the atoms, and another division would give other shares.", "caution": "Some of these results are doubtful; see the notes after them.", "zero_of_the_shifts": "The blank only adds HfO₂ to HfO₂, which should shift nothing, yet its vacuum step lies 0.26 ± 0.05 V from that of the stack with no layer, for an unknown cause. So the zero of these shifts is unsure by about that much, and those from the blank were mostly more negative than the measured ones.", "threshold_shift_of_all_cells_V": {"mean": -0.297, "standard_error": 0.073, "cells": 128, "mean_from_the_stack_with_no_layer": -0.032}, "r2SCAN": {"vacuum_step_hafnia_less_silica_eV": -0.695, "slab_gap_eV": 3.533, "highest_filled_state_shares": {"Si": 0.0, "O": 0.96, "Hf": 0.04, "Dy": 0.0, "W": 0.0}, "lowest_empty_state_shares": {"Si": 0.01, "O": 0.4, "Hf": 0.01, "Dy": 0.03, "W": 0.55}, "threshold_shift_V": -0.932, "largest_force_left_eV_per_angstrom": 0.464, "dopants": {"Dy": {"effective_coordination_number": 5.75, "oxygen_bond_angstrom": 2.287, "share_of_its_oxygens_on_Si": 0.1, "share_of_its_oxygens_on_Hf": 0.52}, "W": {"effective_coordination_number": 4.14, "oxygen_bond_angstrom": 1.805, "share_of_its_oxygens_on_Si": 0.11, "share_of_its_oxygens_on_Hf": 0.39}}, "Si_O_Si_bridges": 46, "oxygens_on_one_Si": 4, "O_O_bonds": 0}, "structure_from_the_learned_potentials": {"cell_angstrom": [10.5, 10.5, 30.0], "elements": "Si Si O O Si O O Si O Si Si Si O O O O Si Si O O O O Si O O O O O Si O Si O O O O O Si O Si O Si O O O O O O O O O Si O Si Si Si Si O Si O O O O O Si Si O O O O O O Si O O O O O O Hf O O O O O Hf O O Hf O Hf O O Hf O O O Hf Hf O Hf Hf O O Hf O O O O Hf Hf O Hf Hf Hf O O O O Hf O O O O O O O Hf O Hf Hf O O Hf O O O O Hf Hf Hf O Hf O O O O Dy O O O W O O Dy O Dy Dy O O O W O O W O O O O O W", "tags": "10011110111001011101001010100101101010011100011111101000111000010011101011221221211222222111112112122221121222212121111222111111212221212121112211111111111111111111111111", "positions_angstrom": [[7.19, 4.182, 11.906], [10.06, 7.42, 6.287], [2.42, 7.739, 7.426], [3.634, 8.033, 9.719], [9.893, 1.269, 13.053], [0.849, 3.184, 9.66], [5.942, 5.184, 11.971], [6.4, 3.985, 6.834], [3.344, 0.476, 13.049], [2.12, 0.923, 12.128], [7.066, 1.206, 12.454], [7.18, 6.887, 5.981], [9.618, 8.591, 7.339], [4.61, 9.07, 14.559], [2.889, 2.609, 8.35], [0.502, 9.317, 9.729], [0.746, 3.227, 11.262], [8.152, 3.55, 9.266], [6.654, 5.325, 5.891], [0.571, 4.784, 11.65], [2.307, 5.9, 5.63], [6.117, 7.909, 5.25], [4.392, 4.905, 11.529], [0.992, 3.598, 6.824], [4.188, 4.343, 10.002], [8.722, 7.001, 5.421], [8.517, 5.145, 12.048], [6.251, 1.048, 8.397], [8.091, 9.01, 7.704], [3.823, 4.024, 12.718], [3.432, 8.661, 8.276], [2.181, 0.499, 10.584], [4.436, 6.377, 15.162], [0.709, 1.144, 8.271], [8.552, 1.966, 9.1], [4.889, 4.062, 7.403], [9.73, 5.444, 10.974], [2.571, 5.163, 8.104], [4.986, 8.916, 5.875], [1.847, 8.186, 11.683], [1.483, 0.018, 9.186], [9.933, 8.59, 12.303], [0.806, 8.001, 5.383], [0.138, 6.085, 7.048], [6.625, 2.439, 6.252], [5.921, 0.385, 13.233], [6.852, 0.876, 10.895], [7.07, 3.546, 10.438], [9.952, 2.413, 11.89], [9.311, 4.599, 9.656], [3.402, 7.869, 11.286], [2.778, 10.134, 8.268], [0.308, 8.292, 11.009], [1.266, 2.675, 8.158], [3.678, 4.028, 8.47], [6.469, 0.862, 6.773], [3.665, 6.355, 11.708], [4.609, 9.968, 13.195], [3.79, 3.503, 16.101], [7.447, 4.266, 8.033], [7.717, 10.283, 6.716], [4.834, 8.659, 7.482], [3.55, 8.438, 5.189], [7.467, 0.756, 9.424], [1.484, 5.181, 6.878], [7.299, 7.582, 7.466], [1.954, 2.522, 12.063], [7.997, 9.722, 9.177], [8.483, 0.53, 12.859], [5.354, 0.035, 5.848], [4.444, 8.883, 12.004], [2.321, 7.546, 5.811], [2.545, 6.101, 19.2], [0.448, 8.183, 17.562], [3.653, 4.384, 24.76], [6.098, 7.878, 24.808], [10.332, 0.657, 20.502], [6.418, 6.126, 22.996], [7.535, 0.878, 23.276], [2.357, 1.292, 17.264], [3.697, 6.123, 22.8], [5.062, 7.865, 20.992], [2.561, 7.847, 21.135], [8.952, 9.626, 22.799], [7.536, 4.377, 23.282], [8.906, 7.878, 24.757], [3.652, 0.879, 24.751], [2.287, 7.875, 23.278], [6.093, 0.873, 24.801], [1.241, 4.449, 19.537], [7.999, 9.34, 19.032], [0.883, 4.071, 14.618], [1.394, 1.045, 19.223], [7.848, 0.861, 21.111], [8.9, 0.88, 24.752], [5.223, 6.257, 19.011], [5.433, 6.309, 16.975], [10.2, 6.126, 24.385], [5.032, 0.921, 20.668], [2.287, 4.377, 23.282], [4.952, 9.624, 24.379], [6.417, 2.628, 22.994], [1.172, 9.626, 22.998], [6.605, 4.378, 19.284], [5.014, 1.018, 16.985], [6.097, 4.373, 24.811], [2.562, 4.382, 21.158], [8.946, 2.631, 22.8], [4.949, 6.124, 24.387], [2.283, 0.878, 23.28], [3.696, 2.634, 22.801], [9.19, 6.099, 20.723], [7.538, 7.876, 23.281], [4.028, 2.642, 20.736], [1.168, 6.125, 22.991], [10.392, 0.509, 17.708], [7.828, 4.417, 21.103], [7.78, 7.865, 21.183], [9.164, 2.594, 20.635], [8.904, 4.384, 24.757], [3.7, 9.624, 22.795], [1.166, 2.626, 22.99], [2.514, 1.006, 21.07], [6.775, 7.655, 17.245], [2.742, 2.777, 19.117], [10.332, 4.403, 21.018], [1.37, 7.791, 19.225], [2.32, 9.654, 19.256], [10.199, 9.625, 24.387], [3.916, 6.156, 20.705], [0.848, 7.874, 24.807], [0.843, 0.878, 24.809], [4.949, 2.626, 24.386], [5.128, 4.394, 20.775], [0.847, 4.374, 24.808], [7.798, 2.725, 19.17], [3.656, 7.877, 24.75], [3.896, 9.642, 20.626], [10.198, 2.627, 24.384], [6.472, 7.93, 19.509], [9.957, 1.619, 14.62], [9.046, 9.648, 20.73], [6.423, 9.625, 22.988], [8.946, 6.128, 22.799], [1.302, 4.482, 17.306], [9.475, 9.633, 15.525], [6.524, 0.804, 18.86], [0.749, 0.328, 12.857], [10.447, 6.011, 19.054], [3.62, 7.806, 17.133], [10.498, 4.306, 16.13], [10.302, 8.03, 20.525], [5.142, 2.8, 18.792], [9.028, 7.34, 17.546], [9.533, 5.818, 16.005], [0.408, 8.667, 14.177], [3.016, 4.809, 14.439], [1.979, 6.963, 14.629], [7.104, 2.812, 12.83], [7.747, 0.839, 16.821], [3.859, 2.266, 17.389], [10.184, 6.894, 10.441], [2.126, 9.423, 15.302], [3.281, 8.06, 15.425], [0.179, 2.736, 19.218], [5.256, 9.467, 19.077], [6.444, 4.705, 17.271], [7.849, 6.19, 19.194], [9.527, 2.905, 16.628], [9.398, 0.796, 16.289]]}, "structure_after_r2SCAN": {"cell_angstrom": [10.5, 10.5, 30.0], "elements": "Si Si O O Si O O Si O Si Si Si O O O O Si Si O O O O Si O O O O O Si O Si O O O O O Si O Si O Si O O O O O O O O O Si O Si Si Si Si O Si O O O O O Si Si O O O O O O Si O O O O O O Hf O O O O O Hf O O Hf O Hf O O Hf O O O Hf Hf O Hf Hf O O Hf O O O O Hf Hf O Hf Hf Hf O O O O Hf O O O O O O O Hf O Hf Hf O O Hf O O O O Hf Hf Hf O Hf O O O O Dy O O O W O O Dy O Dy Dy O O O W O O W O O O O O W", "tags": "10011110111001011101001010100101101010011100011111101000111000010011101011221221211222222111112112122221121222212121111222111111212221212121112211111111111111111111111111", "positions_angstrom": [[7.16, 4.267, 11.926], [10.06, 7.42, 6.287], [2.42, 7.739, 7.426], [3.71, 8.047, 9.722], [9.914, 1.566, 12.991], [0.734, 3.328, 9.538], [5.919, 5.277, 11.926], [6.4, 3.985, 6.834], [3.438, 0.881, 12.856], [2.14, 1.235, 12.006], [7.09, 1.3, 12.437], [7.18, 6.887, 5.981], [9.618, 8.591, 7.339], [4.276, 9.585, 14.594], [2.889, 2.609, 8.35], [0.454, 9.461, 9.844], [0.686, 3.479, 11.135], [8.153, 3.624, 9.298], [6.654, 5.325, 5.891], [0.553, 5.042, 11.515], [2.307, 5.9, 5.63], [6.117, 7.909, 5.25], [4.361, 4.966, 11.55], [0.992, 3.598, 6.824], [4.146, 4.4, 10.016], [8.722, 7.001, 5.421], [8.471, 5.244, 12.106], [6.251, 1.048, 8.397], [8.091, 9.01, 7.704], [3.828, 4.148, 12.796], [3.432, 8.661, 8.276], [2.241, 0.634, 10.525], [4.14, 7.009, 15.075], [0.709, 1.144, 8.271], [8.553, 2.034, 9.121], [4.889, 4.062, 7.403], [9.621, 5.645, 10.998], [2.571, 5.163, 8.104], [4.986, 8.916, 5.875], [1.833, 8.183, 11.59], [1.492, 0.054, 9.21], [10.055, 8.826, 12.529], [0.806, 8.001, 5.383], [0.138, 6.085, 7.048], [6.625, 2.439, 6.252], [5.991, 0.415, 13.21], [6.868, 0.942, 10.885], [7.068, 3.616, 10.462], [9.906, 2.718, 11.833], [9.221, 4.776, 9.684], [3.39, 7.953, 11.289], [2.778, 10.134, 8.268], [0.274, 8.458, 11.159], [1.266, 2.675, 8.158], [3.678, 4.028, 8.47], [6.469, 0.862, 6.773], [3.662, 6.448, 11.807], [4.536, 10.234, 13.135], [3.474, 4.349, 16.034], [7.447, 4.266, 8.033], [7.717, 10.283, 6.716], [4.834, 8.659, 7.482], [3.55, 8.438, 5.189], [7.485, 0.798, 9.418], [1.484, 5.181, 6.878], [7.299, 7.582, 7.466], [1.974, 2.822, 11.813], [8.006, 9.757, 9.165], [8.556, 0.724, 12.805], [5.354, 0.035, 5.848], [4.326, 9.035, 12.062], [2.321, 7.546, 5.811], [2.182, 6.901, 19.087], [0.157, 8.832, 17.286], [3.296, 5.222, 24.652], [5.741, 8.717, 24.7], [9.97, 1.474, 20.382], [6.061, 6.965, 22.888], [7.178, 1.717, 23.168], [2.055, 2.095, 17.174], [3.34, 6.962, 22.691], [4.695, 8.683, 20.879], [2.185, 8.668, 21.0], [8.594, 10.464, 22.691], [7.178, 5.216, 23.174], [8.548, 8.717, 24.648], [3.294, 1.718, 24.643], [1.929, 8.714, 23.169], [5.736, 1.712, 24.692], [0.874, 5.259, 19.414], [7.61, 10.179, 18.914], [0.691, 4.717, 14.469], [1.051, 1.868, 19.118], [7.487, 1.686, 20.998], [8.542, 1.719, 24.644], [4.874, 7.034, 18.912], [5.144, 7.02, 16.884], [9.842, 6.965, 24.277], [4.664, 1.746, 20.544], [1.929, 5.216, 23.174], [4.594, 10.463, 24.271], [6.06, 3.467, 22.885], [0.814, 10.466, 22.89], [6.272, 5.188, 19.234], [4.714, 1.875, 16.897], [5.74, 5.212, 24.703], [2.199, 5.203, 21.044], [8.588, 3.47, 22.691], [4.591, 6.963, 24.279], [1.926, 1.717, 23.172], [3.339, 3.473, 22.693], [8.845, 6.926, 20.62], [7.181, 8.714, 23.173], [3.674, 3.476, 20.638], [0.81, 6.964, 22.882], [10.091, 1.256, 17.613], [7.48, 5.262, 21.006], [7.425, 8.708, 21.072], [8.826, 3.397, 20.532], [8.546, 5.222, 24.649], [3.342, 10.462, 22.687], [0.809, 3.465, 22.882], [2.152, 1.83, 20.953], [6.425, 8.422, 17.15], [2.4, 3.6, 19.004], [9.979, 5.23, 20.904], [1.039, 8.591, 19.022], [1.948, 10.458, 19.123], [9.841, 10.464, 24.278], [3.549, 6.971, 20.6], [0.491, 8.713, 24.699], [0.485, 1.717, 24.701], [4.591, 3.465, 24.278], [4.776, 5.22, 20.712], [0.489, 5.213, 24.699], [7.458, 3.543, 19.095], [3.298, 8.716, 24.642], [3.524, 10.46, 20.513], [9.84, 3.466, 24.276], [6.097, 8.755, 19.394], [9.876, 2.001, 14.544], [8.669, 10.478, 20.617], [6.065, 10.464, 22.88], [8.588, 6.967, 22.691], [0.915, 5.254, 17.188], [8.949, 10.181, 15.694], [6.185, 1.629, 18.753], [0.786, 0.728, 12.755], [10.075, 6.808, 18.919], [3.258, 8.449, 17.096], [10.23, 5.129, 15.896], [9.92, 8.881, 20.253], [4.797, 3.645, 18.711], [8.648, 8.086, 17.482], [9.336, 6.76, 15.708], [-0.115, 8.76, 14.64], [2.842, 5.403, 14.182], [1.666, 7.384, 14.675], [7.055, 2.901, 12.843], [7.457, 1.712, 16.725], [3.534, 3.099, 17.306], [9.931, 7.161, 10.594], [1.685, 9.884, 15.146], [2.905, 8.602, 15.38], [-0.171, 3.54, 19.106], [4.882, 10.291, 18.971], [6.224, 5.49, 17.208], [7.495, 7.02, 19.121], [9.238, 3.732, 16.282], [9.077, 1.419, 16.193]]}, "notes_on_the_results": {"known_limit": "Where our DFT code holds a lanthanide's 4f shell in the core, it uses pslibrary's PAW files with an added f projector. That projector was set by agreement with VASP, so a repeat in VASP isn't wholly independent. "}, "run_times": ["melt and quench of 2 cells with the learned potential PET-MAD, 64 runs (170 atoms): 2,054 to 5,430 s each on 4 vCPUs (AMD EPYC, Intel Xeon).", "r²SCAN relaxation in our DFT code, 128 runs (170 atoms): 115 to 960 s each on 16 vCPUs (AMD EPYC, Intel Xeon).", "HSE06 single point in our DFT code, 4 runs (170 atoms): 704 to 1,156 s each on 16 vCPUs (AMD EPYC, Intel Xeon)."]}